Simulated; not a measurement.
{"material": "Ba3Al5", "space_group": "P6_3/mmc (194)", "method": "Plane-wave PAW DFT in our DFT code, on a perfect, fully ordered crystal, which may really be disordered, or stable only at another pressure or temperature. The main method, r²SCAN, relaxed it at 0 K within its space group, and searched its primitive cell for a lower electronic or magnetic state. Its Fermi surface is in r²SCAN, PBEsol, LAK (the meta-GGA of Lebeda, Aschebrock and Kümmel), HSE06 and r²SCAN with spin–orbit coupling, all from that structure and any moments, with no further search. Spin–orbit coupling is left out unless it's named. The interpolated bands were cut into sheets at a row of energies, for a thermal mean at 295 K, and Chambers's formula was summed over the electrons' semiclassical orbits on them, without magnetic breakdown. Except in any section on phonons, the scattering isn't calculated. Every state is assumed to have either the same mean free path λ or the same relaxation time, whose size then cancels from the weak-field Hall coefficient. In r²SCAN, PBEsol, LAK, HSE06 and r²SCAN with spin–orbit coupling the sheets are the program's coarser ones, since the run with the usual ones failed. The Hall tensors for assumed scattering in r²SCAN, PBEsol, LAK, HSE06 and r²SCAN with spin–orbit coupling, at 295 K, and any bands' parts of them, come instead from further runs, in which our own code summed the weak-field limit of Chambers's formula over the sheets' triangles, with no orbits. Those sheets were cut at the usual accuracy.", "definitions": "The Hall tensor R is that of E = (R B) × J, and is negative for electrons. Its mean is a third of its trace. The Hall density is 1/|eR|, from that mean, and counts the carriers only for a single round pocket. ρλ is the resistivity times an equal path, and its mean is that of the mean conductivity. The Hall mobility is the size of the mean R over the mean resistivity, so in an anisotropic metal it mixes directions. It's left out where the anisotropy is extreme, or puts it above the mobility for every choice of axes. The ballistic conductance is per area of the named plane. x lies along a, y in the plane of a and b, and z at right angles to both.", "tests": "Our tests, as shares of a Hall tensor's largest component (or of 0.5e-10 m³/C, if that is more), for assumed scattering: in the main method, finer meshes and sheets moved about 4,000 metals' tensors at 0 K by a median 0.3%, about one in 100 by over 10%, and the worst by 56%. Our own sum over the triangles stands in for the orbits where the usual sheets failed, where ρλ differs over tenfold between directions, or where the tensors at 0 and 295 K lie very far apart. In PBEsol, VASP with BoltzTraP2 repeated 131 cells of up to 8 atoms within a median 2.5% for equal paths and 5% for equal times, though a tenth were over about 20% off, and the worst 73%. The finer settings moved the mean transverse magnetoresistance at 100 T nm by a median 0.3% of itself and up to 20%, where it's over 0.001%. HSE06's k-mesh is twice as coarse as the others', and neither it nor the phonons' meshes were tested.", "lab_check": "Our Hall coefficients missed their lab check, which was fixed beforehand for equal paths. In 15 nonmagnetic compounds at room temperature, two of them silicides and none an aluminide, the main method's differed from the measured ones by a median 59%, with one sign wrong, and 5 of 14 elements' signs were wrong too. For equal times the compounds' differed by 57%, with no sign wrong. With the phonons' own scattering they differed by 39%, with no sign wrong, in the 14 that gave a value. Most of the measurements are of films or were read off figures, and three doubtful ones were left out. Other studies of three of our worst misses, which we looked for only afterwards, differ from those used by up to tenfold and lie nearer to ours, so these figures may overstate our errors up to twofold.", "series": ["The Al–Ba system: Hall coefficients"], "doubts": ["Some of these results are doubtful; see the notes after them."], "with_the_phonons'_scattering": "Its phonons weren't calculated, so its stability is unchecked too.", "Hall_coefficient_at_295_K_for_assumed_scattering_1e-10_m3_C": {"r²SCAN": {"equal_mean_free_paths": {"field along a": 5.63, "field along c": -0.689, "mean": 3.52}, "equal_relaxation_times": {"field along a": 1.6, "field along c": -12.2, "mean": -3.0}}, "PBEsol": {"equal_mean_free_paths": {"field along a": 6.66, "field along c": 2.45, "mean": 5.26}, "equal_relaxation_times": {"field along a": 2.42, "field along c": -10.7, "mean": -1.96}}, "LAK": {"equal_mean_free_paths": {"field along a": 6.18, "field along c": 1.42, "mean": 4.6}, "equal_relaxation_times": {"field along a": 2.22, "field along c": -11.4, "mean": -2.31}}, "HSE06": {"equal_mean_free_paths": {"field along a": 6.42, "field along c": 1.11, "mean": 4.65}, "equal_relaxation_times": {"field along a": 1.93, "field along c": -11.5, "mean": -2.53}}, "r²SCAN with spin–orbit coupling": {"equal_mean_free_paths": {"field along a": 5.86, "field along c": -1.41, "mean": 3.43}, "equal_relaxation_times": {"field along a": 1.97, "field along c": -12.5, "mean": -2.86}}}, "its_mean_for_equal_paths": {"sign": "All 5 methods with a value have it positive, though they share that assumption.", "range_across_methods_1e-10_m3_C": 1.83, "as_percent_of_their_mean_size": 43.0, "equal_times_give_the_opposite_sign_in": ["r²SCAN", "PBEsol", "LAK", "HSE06", "r²SCAN with spin–orbit coupling"]}, "by_band_in_r²SCAN_for_equal_paths": {"about": "The bands near the Fermi level, upwards in energy, but for those with next to no part. Two that a screw axis sticks together on a face of the zone count as one.", "bands": [{"percent_of_the_conductivity": 5.5, "part_of_the_mean_Hall_coefficient_1e-10_m3_C": 4.14}, {"percent_of_the_conductivity": 94.5, "part_of_the_mean_Hall_coefficient_1e-10_m3_C": -0.616}]}, "magnetoresistance": {"about": "The rise of the resistivity in a field, in % and to no finer than 0.001, for equal paths. It depends only on the field times the path. A mean is over fields and currents along x, y and z. These values have no lab check.", "transverse_mean": {"r²SCAN": {"100 T nm": 3.1, "1000 T nm": 49.0}, "PBEsol": {"100 T nm": 3.0, "1000 T nm": 54.0}, "LAK": {"100 T nm": 2.8, "1000 T nm": 45.0}, "HSE06": {"100 T nm": 3.1, "1000 T nm": 49.0}, "r²SCAN with spin–orbit coupling": {"100 T nm": 3.3, "1000 T nm": 53.0}}, "longitudinal_mean": {"r²SCAN": {"100 T nm": 1.6, "1000 T nm": 20.0}, "PBEsol": {"100 T nm": 1.5, "1000 T nm": 20.0}, "LAK": {"100 T nm": 1.4, "1000 T nm": 17.0}, "HSE06": {"100 T nm": 1.6, "1000 T nm": 20.0}, "r²SCAN with spin–orbit coupling": {"100 T nm": 1.5, "1000 T nm": 17.0}}, "in_r²SCAN_at_100_T_nm": {"field along x": {"current along x": 2.0, "current along y": 4.3, "current along z": 2.2}, "field along y": {"current along x": 4.3, "current along y": 2.0, "current along z": 2.2}, "field along z": {"current along x": 2.7, "current along y": 2.7, "current along z": 0.68}}}, "Fermi_surface": {"r²SCAN": {"rho_lambda_1e-16_ohm_m2": {"along a": 40.7, "along c": 25.5, "mean": 34.0}, "mean_speed_1e5_m_s": 4.32, "ballistic_conductance_1e15_S_m2": {"(0001)": 0.246, "(10-10)": 0.185, "(11-20)": 0.187, "(10-11)": 0.207}}, "PBEsol": {"rho_lambda_1e-16_ohm_m2": {"along a": 43.2, "along c": 24.5, "mean": 34.5}, "mean_speed_1e5_m_s": 3.88, "ballistic_conductance_1e15_S_m2": {"(0001)": 0.257, "(10-10)": 0.177, "(11-20)": 0.179, "(10-11)": 0.202}}, "LAK": {"rho_lambda_1e-16_ohm_m2": {"along a": 38.4, "along c": 27.0, "mean": 33.7}, "mean_speed_1e5_m_s": 4.46, "ballistic_conductance_1e15_S_m2": {"(0001)": 0.235, "(10-10)": 0.194, "(11-20)": 0.196, "(10-11)": 0.212}}, "HSE06": {"rho_lambda_1e-16_ohm_m2": {"along a": 40.2, "along c": 25.3, "mean": 33.6}, "mean_speed_1e5_m_s": 4.87, "ballistic_conductance_1e15_S_m2": {"(0001)": 0.246, "(10-10)": 0.188, "(11-20)": 0.19, "(10-11)": 0.209}}, "r²SCAN with spin–orbit coupling": {"rho_lambda_1e-16_ohm_m2": {"along a": 40.7, "along c": 25.8, "mean": 34.1}, "mean_speed_1e5_m_s": 4.3, "ballistic_conductance_1e15_S_m2": {"(0001)": 0.242, "(10-10)": 0.185, "(11-20)": 0.187, "(10-11)": 0.206}}}, "at_0_K": {"Hall_coefficient_1e-10_m3_C": {"r²SCAN": {"equal_mean_free_paths": {"field along a": 8.92, "field along c": -1.92, "mean": 5.3}, "equal_relaxation_times": {"field along a": 1.81, "field along c": -13.0, "mean": -3.11}}}, "largest_change_of_a_component_with_finer_meshes_and_sheets_in_r²SCAN": {"equal_mean_free_paths": {"1e-10_m3_C": 0.095, "percent_of_the_largest_component": 1.1}, "equal_relaxation_times": {"1e-10_m3_C": 0.056, "percent_of_the_largest_component": 0.4}}}, "copper_calculated_likewise": {"Hall_coefficient_at_295_K_1e-10_m3_C": {"with_the_phonons'_scattering": {"r²SCAN": -0.399, "PBEsol": -0.389, "RPBE": -0.477}, "equal_mean_free_paths": {"r²SCAN": -0.357, "PBEsol": -0.358, "LAK": -0.35, "HSE06": -0.375}, "equal_relaxation_times": {"r²SCAN": -0.452, "PBEsol": -0.453, "LAK": -0.444, "HSE06": -0.472}}, "transverse_magnetoresistance_at_100_T_nm_percent": {"r²SCAN": 0.027, "PBEsol": 0.027, "LAK": 0.027, "HSE06": 0.028}}, "structure_in_r²SCAN": {"conventional_cell": {"lengths_A": [6.0381, 6.0381, 14.8616], "angles_deg": [90.0, 90.0, 120.0]}, "primitive_vectors_A": [[6.0381, 0.0, 0.0], [-3.0191, 5.2292, 0.0], [0.0, 0.0, 14.8616]], "fractional_sites": [["Ba", 0.0, 0.0, 0.0], ["Ba", 0.0, 0.0, 0.5], ["Ba", 0.3333, 0.6667, 0.126], ["Ba", 0.6667, 0.3333, 0.626], ["Ba", 0.6667, 0.3333, 0.874], ["Ba", 0.3333, 0.6667, 0.374], ["Al", 0.3333, 0.6667, 0.6156], ["Al", 0.6667, 0.3333, 0.1156], ["Al", 0.6667, 0.3333, 0.3844], ["Al", 0.3333, 0.6667, 0.8844], ["Al", 0.8437, 0.6873, 0.25], ["Al", 0.3127, 0.1563, 0.25], ["Al", 0.8437, 0.1563, 0.25], ["Al", 0.1563, 0.3127, 0.75], ["Al", 0.6873, 0.8437, 0.75], ["Al", 0.1563, 0.8437, 0.75]]}, "notes_on_the_results": {"doubts": ["The mean Hall coefficient's sign depends on the scattering: r²SCAN's for equal paths is the opposite of that for equal times, and so may be wrong."]}, "run_times": ["r²SCAN relaxation of the crystal, with a search for lower electronic states, in our DFT code (16 atoms): 76 s on 32 vCPUs (AMD EPYC).", "r²SCAN Fermi sheets at 295 K, with their orbits in a magnetic field, in our DFT code, in which at least one calculation stopped for want of memory: 62 s on 16 vCPUs (Intel Xeon).", "r²SCAN Fermi sheets at 295 K, with their orbits in a magnetic field, in our DFT code (16 atoms): 60 s on 16 vCPUs (Intel Xeon).", "r²SCAN Fermi sheets at 0 K, with their orbits in a magnetic field, in our DFT code, 2 runs (16 atoms): 30 to 137 s each on 16 vCPUs (AMD EPYC, Intel Xeon).", "PBEsol Fermi sheets at 295 K, with their orbits in a magnetic field, in our DFT code, in which at least one calculation stopped for want of memory: 71 s on 16 vCPUs (Intel Xeon).", "PBEsol Fermi sheets at 295 K, with their orbits in a magnetic field, in our DFT code (16 atoms): 74 s on 16 vCPUs (Intel Xeon).", "LAK Fermi sheets at 295 K, with their orbits in a magnetic field, in our DFT code, in which at least one calculation stopped for want of memory: 55 s on 16 vCPUs (AMD EPYC).", "LAK Fermi sheets at 295 K, with their orbits in a magnetic field, in our DFT code (16 atoms): 54 s on 16 vCPUs (Intel Xeon).", "HSE06 Fermi sheets at 295 K, with their orbits in a magnetic field, in our DFT code, in which at least one calculation stopped for want of memory: 228 s on 16 vCPUs (Intel Xeon).", "HSE06 Fermi sheets at 295 K, with their orbits in a magnetic field, in our DFT code (16 atoms): 93 s on 16 vCPUs (Intel Xeon).", "r²SCAN with spin–orbit coupling Fermi sheets at 295 K, with their orbits in a magnetic field, in our DFT code, in which at least one calculation stopped for want of memory: 351 s on 16 vCPUs (Intel Xeon).", "r²SCAN with spin–orbit coupling Fermi sheets at 295 K, with their orbits in a magnetic field, in our DFT code (16 atoms): 92 s on 16 vCPUs (Intel Xeon).", "r²SCAN Fermi sheets at 295 K, for the sum over their triangles, in our DFT code (16 atoms): 454 s on 16 vCPUs (Intel Xeon).", "PBEsol Fermi sheets at 295 K, for the sum over their triangles, in our DFT code (16 atoms): 487 s on 16 vCPUs (Intel Xeon).", "LAK Fermi sheets at 295 K, for the sum over their triangles, in our DFT code (16 atoms): 215 s on 16 vCPUs (AMD EPYC).", "HSE06 Fermi sheets at 295 K, for the sum over their triangles, in our DFT code (16 atoms): 344 s on 16 vCPUs (AMD EPYC).", "r²SCAN with spin–orbit coupling Fermi sheets at 295 K, for the sum over their triangles, in our DFT code (16 atoms): 443 s on 16 vCPUs (AMD EPYC)."]}